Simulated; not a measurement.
{"material": "amorphous SiO₂/largely crystalline HfO₂ with an oxide layer of 50% Ba and 50% V", "family": "dipole layers between amorphous silica and largely crystalline hafnia", "design": {"dopant": "Ba", "codopant": "V", "share": 50}, "added_cations_1e14_per_cm2": {"Ba": 3.63, "V": 3.63}, "method": "Learned potentials made this structure. NEP89 quenched the two films, and PET-MAD relaxed them, and then, with every mass set to 25 u, melted the middle of the stack at 5000 K, held it at 3200 K for 4.5 ps, cooled it to 1400 K in 9 ps and then to 100 K, and relaxed it. r²SCAN at 500 eV (PAW, Γ point, dipole correction) then relaxed it for up to 12 steps, towards 0.12 eV/Å. Atoms tagged 0 stayed where the potentials put them, and those tagged 2 moved as one body. The undoped stacks' and crystalline oxides' values were calculated beforehand in the DFT code, with the same PAW files. A threshold shift is the vacuum step of a blank, which is the same stack with a layer of HfO₂, less this stack's.", "check_against_measurements": "This method missed its check: for six elements, differences between mean shifts were 0.32 V off, where 0.25 was allowed and predicting no change gives 0.44. That supports a large change's direction, and not its size. The other quantities are unchecked. No measured shift was compared for Ba. No measured shift was compared for V.", "limits": "There is no silicon channel, gate metal or fixed charge, and the layer was put at the interface by hand. The potentials have no explicit long-range electrostatics. PET-MAD's energies favour large dipoles more than r²SCAN's do, so it probably exaggerates differences between layers. The slab's free faces can set its gap. The melt's height is fixed by an assumed volume for each oxide, which the added thickness mostly repeats.", "note": "This is one small glass. Its step scatters from glass to glass by 0.6 to 1.2 V, depending on the layer, so only the mean of many is a prediction. A state's shares are as the DFT code divides it among the atoms, and another division would give other shares.", "zero_of_the_shifts": "The blank only adds HfO₂ to HfO₂, which should shift nothing, yet its vacuum step lies 0.26 ± 0.05 V from that of the stack with no layer, for an unknown cause. So the zero of these shifts is unsure by about that much, and those from the blank were mostly more negative than the measured ones.", "threshold_shift_of_all_cells_V": {"mean": -0.621, "standard_error": 0.083, "cells": 127, "mean_from_the_stack_with_no_layer": -0.362}, "r2SCAN": {"vacuum_step_hafnia_less_silica_eV": -0.165, "slab_gap_eV": 1.964, "highest_filled_state_shares": {"Si": 0.0, "O": 0.95, "Hf": 0.05, "V": 0.0, "Ba": 0.0}, "lowest_empty_state_shares": {"Si": 0.02, "O": 0.28, "Hf": 0.0, "V": 0.7, "Ba": 0.0}, "threshold_shift_V": -1.083, "largest_force_left_eV_per_angstrom": 1.039, "dopants": {"Ba": {"effective_coordination_number": 5.56, "oxygen_bond_angstrom": 2.679, "share_of_its_oxygens_on_Si": 0.3, "share_of_its_oxygens_on_Hf": 0.6}, "V": {"effective_coordination_number": 3.91, "oxygen_bond_angstrom": 1.735, "share_of_its_oxygens_on_Si": 0.24, "share_of_its_oxygens_on_Hf": 0.53}}, "Si_O_Si_bridges": 44, "oxygens_on_one_Si": 8, "O_O_bonds": 0}, "structure_from_the_learned_potentials": {"cell_angstrom": [10.5, 10.5, 30.0], "elements": "Si O O O O O O Si O Si O O Si O Si Si O O O O O O O Si O Si Si Si O Si O O Si O Si O O O Si Si O O O O O O Si Si O O O O O O Si Si O O O O O Si Si O O O O Si O Si O Si Hf O O Hf O O Hf Hf Hf O O Hf O O Hf O O O O O O Hf Hf O O Hf O O O O O O O O Hf O O Hf O O Hf Hf O O Hf O O O O O O Hf O Hf O O O Hf O O O Hf Hf Hf Hf O O O O O Hf Hf O O O V Ba O O O Ba O O O O O Ba V O V Ba O O V", "tags": "1110101010101110100110010101011000111110100101100001110011010011010000012111122211122211212122121112111211122212212212112221211112122121212122221111111111111111111111", "positions_angstrom": [[7.23, 1.537, 13.459], [3.025, 9.545, 11.425], [0.733, 2.809, 14.106], [4.388, 4.452, 6.244], [0.521, 5.775, 14.997], [7.135, 4.186, 6.177], [2.388, 3.326, 11.642], [8.097, 5.47, 6.553], [6.42, 1.776, 14.78], [2.338, 1.19, 5.989], [6.473, 1.607, 9.956], [5.652, 2.505, 7.622], [5.604, 7.639, 9.807], [6.836, 6.585, 10.095], [9.829, 2.96, 13.386], [0.326, 8.301, 8.614], [7.644, 8.243, 12.379], [5.387, 7.601, 8.222], [7.51, 8.94, 7.155], [6.844, 0.188, 12.585], [1.695, 7.303, 11.424], [2.685, 3.723, 7.956], [7.8, 0.941, 7.746], [1.033, 2.412, 11.284], [9.202, 10.196, 5.6], [6.564, 2.957, 10.89], [0.176, 9.542, 5.931], [9.818, 5.747, 13.909], [9.549, 5.746, 5.852], [3.75, 2.515, 11.19], [10.09, 6.203, 12.338], [5.148, 8.707, 5.96], [6.307, 1.23, 8.393], [0.181, 9.492, 7.545], [2.706, 0.19, 12.52], [7.019, 9.473, 18.81], [10.016, 7.986, 10.052], [4.095, 7.386, 10.369], [7.3, 5.252, 9.266], [5.132, 10.328, 6.216], [8.876, 1.659, 13.733], [1.743, 5.409, 6.016], [5.978, 4.854, 8.458], [10.123, 2.999, 11.775], [0.517, 6.892, 7.823], [3.481, 1.903, 9.705], [2.711, 8.23, 10.549], [0.481, 6.482, 6.249], [0.49, 7.967, 5.464], [2.345, 2.781, 5.531], [3.814, 0.568, 5.671], [6.108, 9.061, 10.464], [1.869, 8.607, 9.213], [1.335, 0.943, 11.959], [2.765, 4.144, 6.386], [6.256, 7.944, 6.891], [7.583, 4.056, 10.296], [4.915, 8.447, 15.614], [8.501, 5.274, 8.128], [8.75, 6.867, 14.478], [6.557, 0.323, 5.554], [7.849, 10.387, 6.484], [6.39, 9.257, 12.049], [10.265, 8.721, 12.699], [1.267, 0.123, 5.359], [0.963, 2.411, 9.66], [5.297, 0.058, 7.842], [2.272, 2.344, 8.702], [1.971, 1.234, 7.572], [5.749, 4.013, 7.068], [7.004, 6.656, 6.273], [0.112, 7.546, 11.555], [9.983, 2.151, 24.206], [9.388, 9.023, 18.933], [7.126, 3.92, 21.02], [2.767, 7.343, 19.109], [9.796, 7.59, 20.948], [3.585, 3.9, 24.632], [2.143, 7.398, 23.111], [4.734, 5.648, 24.199], [0.946, 2.014, 20.539], [8.802, 3.792, 16.965], [4.824, 3.582, 19.946], [9.981, 5.65, 24.214], [5.983, 5.649, 22.614], [6.025, 0.398, 24.58], [5.902, 5.461, 20.397], [1.64, 3.9, 20.941], [8.833, 7.401, 24.641], [2.402, 2.088, 19.009], [8.837, 0.407, 24.64], [2.208, 0.553, 21.028], [8.834, 3.899, 24.636], [4.732, 9.145, 24.204], [8.53, 0.406, 19.245], [0.733, 9.143, 22.629], [0.538, 7.248, 18.894], [3.148, 0.154, 19.204], [0.692, 2.628, 16.906], [0.776, 3.902, 24.579], [7.087, 1.814, 18.781], [9.082, 0.932, 17.274], [9.332, 5.31, 19.818], [3.261, 9.147, 22.817], [6.893, 7.393, 20.833], [10.172, 0.121, 20.555], [0.607, 5.698, 20.468], [8.512, 2.151, 22.817], [0.777, 0.4, 24.579], [7.398, 7.4, 23.107], [0.772, 8.596, 15.913], [3.585, 7.398, 24.631], [9.984, 9.149, 24.216], [3.248, 3.987, 18.704], [8.511, 9.152, 22.83], [3.257, 5.648, 22.815], [5.946, 9.256, 20.428], [0.74, 2.149, 22.623], [4.229, 8.723, 19.516], [7.311, 0.383, 21.001], [0.731, 5.653, 22.627], [3.264, 2.147, 22.822], [6.026, 3.905, 24.579], [6.157, 2.195, 20.455], [3.586, 0.396, 24.635], [0.459, 6.882, 16.824], [9.796, 2.346, 19.397], [3.308, 10.285, 17.156], [8.379, 9.551, 14.703], [7.399, 0.401, 23.112], [1.982, 7.218, 20.986], [8.51, 5.651, 22.826], [6.025, 7.395, 24.575], [8.522, 6.956, 19.136], [7.396, 3.901, 23.107], [2.811, 8.891, 15.804], [4.732, 2.148, 24.211], [3.991, 3.992, 16.949], [5.986, 2.155, 22.629], [9.044, 6.805, 17.219], [0.775, 7.4, 24.589], [5.986, 9.144, 22.622], [2.147, 3.898, 23.106], [2.148, 0.397, 23.108], [4.113, 5.895, 19.525], [2.595, 10.19, 14.058], [1.7, 5.255, 18.663], [9.707, 2.581, 17.597], [6.109, 0.183, 16.633], [3.897, 1.331, 12.309], [5.027, 3.485, 11.113], [5.406, 5.984, 14.294], [6.595, 4.765, 16.365], [5.177, 8.603, 12.876], [1.689, 9.275, 19.27], [2.627, 7.297, 17.075], [4.87, 0.599, 20.127], [7.094, 2.703, 12.358], [0.219, 0.526, 15.247], [8.785, 8.402, 13.647], [6.847, 5.87, 18.733], [0.13, 8.895, 20.173], [2.744, 4.29, 14.678], [3.059, 7.311, 14.252], [9.054, 4.33, 13.83], [4.727, 7.489, 14.192]]}, "structure_after_r2SCAN": {"cell_angstrom": [10.5, 10.5, 30.0], "elements": "Si O O O O O O Si O Si O O Si O Si Si O O O O O O O Si O Si Si Si O Si O O Si O Si O O O Si Si O O O O O O Si Si O O O O O O Si Si O O O O O Si Si O O O O Si O Si O Si Hf O O Hf O O Hf Hf Hf O O Hf O O Hf O O O O O O Hf Hf O O Hf O O O O O O O O Hf O O Hf O O Hf Hf O O Hf O O O O O O Hf O Hf O O O Hf O O O Hf Hf Hf Hf O O O O O Hf Hf O O O V Ba O O O Ba O O O O O Ba V O V Ba O O V", "tags": "1110101010101110100110010101011000111110100101100001110011010011010000012111122211122211212122121112111211122212212212112221211112122121212122221111111111111111111111", "positions_angstrom": [[7.152, 1.457, 13.481], [3.007, 9.356, 11.438], [0.563, 2.862, 14.16], [4.388, 4.452, 6.244], [0.251, 5.817, 14.689], [7.135, 4.186, 6.177], [2.34, 3.229, 11.669], [8.097, 5.47, 6.553], [6.379, 1.7, 14.827], [2.338, 1.19, 5.989], [6.468, 1.591, 9.955], [5.652, 2.505, 7.622], [5.598, 7.62, 9.805], [6.857, 6.594, 10.083], [9.696, 2.897, 13.358], [0.326, 8.301, 8.614], [8.054, 8.699, 11.974], [5.387, 7.601, 8.222], [7.51, 8.94, 7.155], [6.583, 0.133, 12.681], [1.681, 7.037, 11.19], [2.685, 3.723, 7.956], [7.8, 0.941, 7.746], [0.997, 2.324, 11.268], [9.202, 10.196, 5.6], [6.512, 2.929, 10.91], [0.176, 9.542, 5.931], [9.55, 5.717, 13.614], [9.549, 5.746, 5.852], [3.711, 2.444, 11.208], [9.925, 6.086, 12.045], [5.148, 8.707, 5.96], [6.307, 1.23, 8.393], [0.181, 9.492, 7.545], [2.662, 0.059, 12.457], [6.915, 8.582, 18.429], [9.991, 7.996, 9.997], [4.103, 7.273, 10.338], [7.3, 5.239, 9.278], [5.132, 10.328, 6.216], [8.804, 1.567, 13.706], [1.743, 5.409, 6.016], [5.978, 4.854, 8.458], [10.08, 2.879, 11.763], [0.517, 6.892, 7.823], [3.471, 1.887, 9.694], [2.705, 8.091, 10.488], [0.481, 6.482, 6.249], [0.49, 7.967, 5.464], [2.345, 2.781, 5.531], [3.814, 0.568, 5.671], [6.024, 9.084, 10.412], [1.882, 8.592, 9.178], [1.303, 0.836, 11.902], [2.765, 4.144, 6.386], [6.256, 7.944, 6.891], [7.526, 4.048, 10.332], [4.816, 7.877, 15.418], [8.501, 5.274, 8.128], [8.519, 6.932, 14.048], [6.557, 0.323, 5.554], [7.849, 10.387, 6.484], [6.502, 9.221, 11.961], [10.545, 8.531, 12.641], [1.267, 0.123, 5.359], [0.949, 2.407, 9.64], [5.297, 0.058, 7.842], [2.272, 2.344, 8.702], [1.971, 1.234, 7.572], [5.749, 4.013, 7.068], [7.004, 6.656, 6.273], [0.135, 7.404, 11.413], [9.855, 1.212, 23.827], [9.364, 8.103, 18.466], [7.022, 3.007, 20.649], [2.624, 6.395, 18.646], [9.629, 6.562, 20.498], [3.457, 2.961, 24.254], [2.015, 6.46, 22.732], [4.606, 4.709, 23.82], [0.797, 1.096, 20.186], [8.225, 2.973, 16.815], [4.75, 2.657, 19.532], [9.853, 4.711, 23.836], [5.855, 4.71, 22.235], [5.897, -0.541, 24.201], [5.784, 4.543, 20.048], [1.516, 2.957, 20.566], [8.706, 6.462, 24.262], [2.26, 1.144, 18.664], [8.709, -0.532, 24.262], [2.059, -0.401, 20.666], [8.706, 2.96, 24.257], [4.604, 8.207, 23.826], [8.456, -0.552, 18.934], [0.605, 8.205, 22.25], [0.36, 6.299, 18.445], [3.054, -0.773, 18.925], [0.26, 2.5, 17.35], [0.648, 2.963, 24.2], [6.983, 0.889, 18.438], [9.161, 0.377, 17.225], [9.321, 4.251, 19.139], [3.133, 8.208, 22.438], [6.807, 6.47, 20.444], [10.107, -0.933, 20.2], [0.467, 4.754, 20.087], [8.384, 1.212, 22.438], [0.649, -0.539, 24.2], [7.27, 6.462, 22.728], [0.624, 8.544, 15.682], [3.457, 6.459, 24.252], [9.856, 8.211, 23.837], [3.106, 3.054, 18.42], [8.384, 8.214, 22.451], [3.129, 4.71, 22.437], [5.832, 8.328, 20.031], [0.612, 1.21, 22.244], [4.092, 7.813, 19.145], [7.211, -0.566, 20.638], [0.603, 4.714, 22.248], [3.136, 1.208, 22.443], [5.898, 2.966, 24.2], [6.077, 1.282, 20.111], [3.458, -0.542, 24.256], [0.047, 6.833, 16.503], [9.388, 1.417, 19.584], [3.264, 9.67, 16.872], [8.562, 9.586, 14.547], [7.271, -0.538, 22.734], [1.745, 6.419, 20.533], [8.382, 4.713, 22.447], [5.897, 6.456, 24.196], [8.394, 5.993, 18.732], [7.268, 2.963, 22.728], [2.64, 8.434, 15.456], [4.604, 1.21, 23.833], [3.762, 3.273, 16.641], [5.858, 1.216, 22.25], [8.692, 6.156, 16.768], [0.647, 6.462, 24.21], [5.858, 8.206, 22.243], [2.019, 2.959, 22.728], [2.021, -0.542, 22.729], [4.051, 5.047, 19.178], [2.562, 10.033, 13.975], [1.761, 4.483, 18.494], [9.232, 2.132, 17.832], [6.002, -0.306, 16.359], [3.852, 1.197, 12.245], [4.974, 3.437, 11.124], [5.068, 5.494, 13.977], [6.288, 4.202, 15.956], [5.665, 8.13, 12.787], [1.552, 8.347, 18.808], [2.289, 6.673, 16.552], [4.779, -0.318, 19.809], [7.013, 2.623, 12.375], [0.412, 0.646, 15.432], [8.958, 8.504, 13.425], [6.742, 4.938, 18.396], [0.089, 7.899, 19.817], [2.53, 4.423, 14.668], [3.025, 7.196, 13.731], [8.839, 4.274, 13.638], [4.714, 7.111, 13.9]]}, "run_times": ["melt and quench of 2 cells with the learned potential PET-MAD, 64 runs (166 atoms): 2,913 to 5,235 s each on 4 vCPUs (AMD EPYC, Intel Xeon).", "r²SCAN relaxation, 128 runs (166 atoms): 122 to 1,188 s each on 16 vCPUs (AMD EPYC, Intel Xeon).", "HSE06 single point, 4 runs (166 atoms): 581 to 1,053 s each on 16 vCPUs (AMD EPYC)."]}